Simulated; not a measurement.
{"formula": "NaTl2SnCl5", "space_group": "Cmc2_1", "property": "electric field gradients and quadrupole couplings", "method": {"name": "r²SCAN+rVV10", "program": "dft", "known_error": "In our tests on 74 crystals, 83 quadrupole couplings of various elements lay typically 10% from the measured ones, and within 25% four times in five, though small ones can be far off."}, "notes": ["The gradients are for atoms at rest. Vzz is the tensor's principal value of largest size. A coupling is the size of eQVzz/h, for the isotope's tabulated quadrupole moment Q (Stone, IAEA, INDC(NDS)-0833, 2021). A site's number counts its element's sites in the structure's order.", "Spin–orbit coupling is left out, which can move the gradients at and beside Tl and Sn. In our tests it moved some heavy elements' by next to nothing, and Bi's in Bi₂Se₃ by over half.", "We haven't compared a gradient at Tl1 and Tl2 with measurement, so the known error doesn't cover it.", "The remaining notes are on the crystal's structure and ground state.", "Without spin–orbit coupling, the gap in r²SCAN+rVV10 of a halide of Tl or Pb is typically about 10% too narrow."], "values": {"sites": {"Na": {"Vzz_1e21_V_per_m2": -0.77, "asymmetry": 0.77, "isotope": "23Na", "quadrupole_coupling_size_MHz": 1.94, "highest_NQR_line_MHz": 1.06}, "Tl1": {"Vzz_1e21_V_per_m2": -10.1, "asymmetry": 0.37}, "Tl2": {"Vzz_1e21_V_per_m2": 5.87, "asymmetry": 0.2}, "Sn": {"Vzz_1e21_V_per_m2": 6.65, "asymmetry": 0.27}, "Cl1": {"Vzz_1e21_V_per_m2": -6.32, "asymmetry": 0.1, "Vzz_axis": "at 17° to its shortest bond (to Na)", "isotope": "35Cl", "quadrupole_coupling_size_MHz": 12.5, "highest_NQR_line_MHz": 6.25}, "Cl2": {"Vzz_1e21_V_per_m2": -2.32, "asymmetry": 0.1, "Vzz_axis": "at 57° to its shortest bond (to Na)", "isotope": "35Cl", "quadrupole_coupling_size_MHz": 4.57, "highest_NQR_line_MHz": 2.29}, "Cl3": {"Vzz_1e21_V_per_m2": 8.5, "asymmetry": 0.27, "Vzz_axis": "towards a neighbouring Sn", "isotope": "35Cl", "quadrupole_coupling_size_MHz": 16.8, "highest_NQR_line_MHz": 8.5}, "Cl4": {"Vzz_1e21_V_per_m2": -0.64, "asymmetry": 0.74, "Vzz_axis": "at 57° to its shortest bond (to Na)", "isotope": "35Cl", "quadrupole_coupling_size_MHz": 1.26, "highest_NQR_line_MHz": 0.687}, "Cl5": {"Vzz_1e21_V_per_m2": 4.7, "asymmetry": 0.47, "Vzz_axis": "towards a neighbouring Sn", "isotope": "35Cl", "quadrupole_coupling_size_MHz": 9.29, "highest_NQR_line_MHz": 4.82}}}, "structure": {"cell": {"a": 4.422, "b": 18.358, "c": 12.722}, "sites": [["Na", "4a", 0, 0.2195, 0], ["Tl", "4a", 0, 0.1152, 0.3417], ["Tl", "4a", 0, 0.1459, 0.7184], ["Sn", "4a", 0, 0.4663, 0.5628], ["Cl", "4a", 0, 0.0759, 0.9516], ["Cl", "4a", 0, 0.2771, 0.3569], ["Cl", "4a", 0, 0.3321, 0.6399], ["Cl", "4a", 0, 0.3641, 0.0203], ["Cl", "4a", 0, 0.4894, 0.2618]], "relaxed_in": "r²SCAN+rVV10", "starting_structure": "a calculated one from the Alexandria database"}, "ground_state": {"method": "r²SCAN+rVV10", "program": "dft", "energy_above_hull_meV_per_atom": 76, "magnetic_order": "none"}, "notes_on_the_results": {"notes": ["By Löwdin's projections, Cl1's p orbital along the axis of Vzz holds 1.91 electrons, and the two across it 1.76 each on average; Cl3's p orbital along the axis of Vzz holds 1.71 electrons, and the two across it 1.90 each on average; Cl5's p orbital along the axis of Vzz holds 1.74 electrons, and the two across it 1.85 each on average. These counts move charge from anions to cations, so they compare only between sites with like neighbours, and to about 0.03 electron. In our tests an imbalance of under 0.2 electron followed the gradient poorly."]}, "run_times": {"this_property": ["r²SCAN+rVV10 single point with electric field gradients (18 atoms, 80 k-points): 29 s on 16 vCPUs (Intel Xeon).", "r²SCAN+rVV10 single point (18 atoms, 80 k-points): 28 s on 16 vCPUs (Intel Xeon).", "Together these used 15 vCPU-minutes."]}}